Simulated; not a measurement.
{"formula": "Ba3ScIr2O9", "space_group": "P-3m1", "property": "magnetocrystalline anisotropy and orbital moments", "method": {"name": "r²SCAN with spin–orbit coupling, by second variation with a local stand-in for r²SCAN's exchange–correlation kernel in the spins' response", "program": "dft", "known_error": "On 20 ferromagnetic metals in our tests, given their measured structures and orders, it had the measured easy direction for 15 and the anisotropy constant within a factor of two for 10, but another order can reverse its sign."}, "notes": ["These values belong to the calculated collinear order, which may well not be the real one, and another order would have others.", "The finest k-mesh has 1,944 points, with 116 empty bands and a smearing of 0.1 eV.", "An element's sites are numbered as they come in the structure.", "The remaining notes are on the crystal's structure and ground state.", "Without a U, r²SCAN can turn an insulating oxide or halide with moments into a metal.", "The magnetic orders were compared without spin–orbit coupling, which is strong on Ir, and can change which is lowest.", "r²SCAN can give a metal moments that are too large, or that the real one lacks, and can choose the wrong order."], "caution": "The crystal's structure or ground state is in some doubt; see the notes after the results.", "structure": {"cell": {"a": 5.736, "c": 7.021}, "sites": [["Ba", "1a", 0, 0, 0], ["Ba", "2d", "1/3", "2/3", 0.3333], ["Sc", "1b", 0, 0, 0.5], ["Ir", "2d", "1/3", "2/3", 0.8358], ["O", "3e", 0.5, 0, 0], ["O", "6i", 0.1721, 0.8279, 0.6727]], "relaxed_in": "r²SCAN", "starting_structure": "a calculated one from the Alexandria database"}, "values": {"anisotropy_constant_MJ_per_m3": null}, "ground_state": {"method": "r²SCAN", "program": "dft", "energy_above_hull_meV_per_atom": 19, "magnetic_order": "ferromagnetic"}, "notes_on_the_results": {"notes": ["None of the figures below is given as a value, since it is an oxide or a halide that comes out as a metal, which is often false and then spoils the anisotropy.", "Spin–orbit coupling is added to the collinear state by second variation. In r²SCAN the spin moments within atomic spheres are Ir 0.65, O1 0.20, O2 0.08 μB. The net spin moment gives μ₀M = 0.17 T.", "The easy axis comes out as c. Spins at right angles to it, along a, cost 2.65 meV per magnetic atom more, so K = 4.24 MJ/m³, to within about 0.10 from the k-points and their smearing.", "Orbital moments within atomic spheres, in second variation, with the spins along c and then along a, and positive where parallel to the atom's spin: Ir 0.106 and 0.103; O1 0.022 and 0.021; O2 0.009 and 0.010 μB.", "The remaining notes are on the crystal's structure and ground state.", "The Ir ions lie on a symmetry axis and, by a rough count from the net moment, may have their d level partly filled, and no run started from a Jahn–Teller distortion that alternates from ion to ion. So r²SCAN could have missed a gap that needs such a distortion, or an order of the orbitals or charges.", "Spin–orbit coupling takes the ground state's density of states at the Fermi level from 0.22 to 0.29 per eV per atom."]}, "run_times": {"this_property": ["r²SCAN single point with force-theorem magnetic anisotropy, 2 runs (15 atoms, 243 k-points, spin-polarised): 31 s and 78 s (1,944-point k-mesh for the non-self-consistent bands) on 16 vCPUs (AMD EPYC).", "pymatgen, Ewald sums of magnetic dipoles: 1 s on 4 vCPUs (AMD EPYC).", "Together these used 29 vCPU-minutes."]}}